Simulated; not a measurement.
{"formula": "GaP", "crystal": "GaP", "space_group": "F-43m", "property": "how much a point defect lowers the lattice thermal conductivity", "of": {"defect": "Sn on P's site", "site": "4c (0.25, 0.25, 0.25)", "charge": 0, "unpaired_electrons": 1, "masses_amu": {"Sn": 118.7, "P": 31.0}, "1e20_per_cm3_as_percent_of_the_atoms": 0.2}, "method": {"programs": "VASP 6.6.1, with our own scripts for the relaxations and force constants", "steps": ["The defect's spin and starting structure were taken from a separate search of ours in VASP, among several structures. By that search's energies in r²SCAN, set against HSE06's band edges, this is its stable charge for Fermi levels from 0.33 to 0.77 eV above the valence-band top, in a gap of 2.26 eV.", "The aim was to relax it in r²SCAN in supercells of 64 and 216 sites, and in HSE06 and PBEsol in 64, and to take its force constants from moving the nearby atoms by ±0.02 Å, for its scattering of phonons. The runs have a cutoff of 420 eV and one k-point, away from Γ, but for r²SCAN's relaxation in the small supercell, which has 4 symmetric ones."], "sites_in_the_supercells": {"small": 64, "large": 216}}, "no_result": "Relaxed in r²SCAN, in the small supercell with 4 symmetric k-points, its highest filled level lies only 0.08 eV below the lowest empty one of that spin. Its vibrations would then mix those levels, which force constants don't describe.", "structure": {"host": {"cell_in_Å": {"r²SCAN": {"a": 5.467}, "HSE06": {"a": 5.463}, "PBEsol": {"a": 5.474}}, "sites_in_r²SCAN": [["Ga", "4a", 0.0, 0.0, 0.0], ["P", "4c", 0.25, 0.25, 0.25]], "starting_structure": "a measured one from the Crystallography Open Database"}}, "run_times": ["r²SCAN relaxation in VASP (64 atoms): 557 s on 32 vCPUs (AMD EPYC)."]}